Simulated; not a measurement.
{"film": "amorphous InGaZnO₄ (cooled at 270 K/ps)", "defect": "one added F", "series": "Added F atoms in amorphous InGaZnO₄ (cooled at 270 K/ps), from site to site", "method": "Plane-wave PAW DFT in our DFT code, at the one k-point (¼, ¼, ¼) and at the film's own fixed lattice. r²SCAN found the structures, with the middle of a smooth cutoff at 330 eV in the searches and then at 540 eV. HSE06, DD-PBE0 and HISS are single points at those structures, at 510 eV. DD-PBE0 has 1/ε∞ = 0.279 of exact exchange, by the film's calculated ε∞, and HISS is a double range-separated hybrid. An even number of electrons was relaxed without spin, and then tested for a lower magnetic state in r²SCAN, but not in the hybrids. \"HSE06, relaxed\" is no single point, but has each structure converged again in HSE06. At each charge DFT relaxed starting structures about the site. Where a first round of those gave a form of the wanted sort, with an even number of electrons, a learned potential proposed more. The lowest form of that sort was taken, which needn't be the lowest in the cell. Where hops were searched, it then settled, step by step, into any lower minimum that it reaches with its charge kept, either over less than 0.2 eV or, if that minimum is no hop away, by a way no higher than its lowest hop. The film wasn't annealed about it. Only the ion F⁻ was searched, between the film's atoms or in the place of an O that it pushes out. The first starts lay within about 3.5 Å of the chosen O, and were followed wherever they relaxed to. A formation energy has the Fermi level at the same method's conduction edge, counts F from ½F₂ at rest, and has Kumagai and Oba's correction for a charge's images. The edges are from a 2×2×2 mesh through Γ. Electrons that spread over more than a quarter of the atoms are the band's, and give no value. Atoms' charges and spins, lengths and harmonic wavenumbers are r²SCAN's, the last with all but the defect's own atoms held. A free energy adds the ideal gases, those atoms' modes and an O₂'s spin states, less the chosen O's three modes for each O of the film that those atoms include or replace, and no other change in the film's vibrations or edges. To see whether the glass itself had relaxed, each of r²SCAN's forms was undone and relaxed, which can miss a gain. A form one hop away wasn't, and may include one. It's the end of a hop that was recorded, and others may end lower. In, Ga and Zn count as bonded to O, F or N within 2.65, 2.35 and 2.5 Å, and to Cl within 0.35 more. Two anions are bonded within 2.1 Å, or 2.3 with Cl. A metal's count of O leaves out an added O₂. Its bond to O is broken or made if it passes that length by 0.15 Å on both sides. Coordinates are in Å from the middle of the defect's anions, or from the O that has most of a lone hole, as are a form's distances to the chosen site and to other forms. The film's change leaves out any atom that is added or taken out, with its bonds.", "film's_making": "The film is modelled by 8 cubic, periodic and stoichiometric cells of 168 atoms, with no surface and no hydrogen of their own. A learned potential cooled each from a melt, at 270 K/ps from 1,900 to 700 K, at no pressure. r²SCAN relaxed the cells to zero pressure, though a cube keeps a shear stress of about 1 GPa, and aged them: it put a vacancy (neutral, and +2) or a proton at each O, or a hydride beside each metal atom, relaxed, undid that and relaxed again, and kept any form that was over 0.04 eV lower with no O–O or metal–metal bond. A wider search can still find lower ones. A sputtered or ALD film isn't made so, and its structure may differ.", "known_errors": "At 30 sites of ten such defects in three compositions, r²SCAN's search was repeated with up to twice the starts and other random shakes. Of their 55 forms, 51 kept their energy within 0.05 eV. The other four differed by 0.3 to 0.5 eV (20 to 35% of r²SCAN's mean gap), two each way, so a search can miss a lower form. In cells four times as large, relaxed again in r²SCAN at the lower cutoff and with no new search, 55 formation energies moved by 0.13 eV, and 39 levels by 0.12 (root mean squares; both about 9% of that gap). Those of charged added O, of two holes and of two trapped electrons moved by up to 0.5. At the same structures, 16 r²SCAN levels differed in VASP by 0.04 eV, and 47 formation energies by 0.08 (root mean squares; 3 and 6% of that gap).", "lab_check": "No energy or level of this defect in an amorphous film was compared with a measurement, so those and their trends with composition are unchecked. In crystals, the enthalpies of making ZnF₂ and GaF₃ from their metals' oxides and F₂, with O₂ given off, were compared with measured ones, at 298 K and with r²SCAN's harmonic modes. HSE06's were 2.5% off (0.05 eV for each F; a root mean square), within our bar of 0.2 eV, r²SCAN's and DD-PBE0's 3%, and HISS's 6%. HSE06's gap of amorphous InGaZnO₄ is 21% under measured ones, and DD-PBE0's and HISS's are 8 to 9% over.", "cell": {"atoms": "In24 Ga24 Zn24 O96", "side_Å": 12.96, "film's_density_g/cm³": 5.75}, "site": "cell 8, site 125, an O that was chosen at random, apart from its cell's others, though its defect then led to a lower form of the cell", "cell's_gap_eV": {"r²SCAN": 1.39, "HSE06": 2.51, "DD-PBE0": 3.49, "HSE06, relaxed": 2.61}, "calculated_static_permittivity_in_the_correction": 12.3, "charges": [{"charge": "−1", "starting_structures": "45", "it_is": "a fluoride ion", "its_anions": [{"atom": "F", "its_metals_(and_how_many_O_each_has)": "In at 2.22 Å (4 O), In at 2.29 Å (5 O), In at 2.30 Å (4 O)", "Bader_charge_e": -0.82}], "from_the_chosen_site_Å": 2.88, "film's_change": {"furthest_move": "O by 1.08 Å", "move_over_0.5_Å": "1 O and 1 Zn", "bonds_broken": "1 Zn–O", "bonds_made": "1 In–O"}, "atoms_within_3.5_Å_xyz": "F 0.00 0.00 0.00; In 0.47 -1.72 1.33; In 0.44 1.70 1.47; In 0.28 -0.93 -2.08; O 0.00 -2.45 -0.71; O 0.54 -0.11 2.53; O 1.51 2.20 -0.34; O -0.83 0.72 -2.47; Zn -1.77 1.80 -1.13; O -1.21 2.62 0.50; Ga 2.75 0.98 -0.82; O 2.32 -0.46 -1.98; O -1.46 -2.38 1.62; O 3.22 0.03 0.66; Zn -2.13 -2.54 -0.13", "its_own_atoms'_wavenumbers_cm⁻¹": [354, 343, 139], "of_which_the_images'_correction_in_r²SCAN_eV": 0.12, "to_add_for_a_free_energy_eV": {"against": "1 bar of F₂", "100 °C": 0.32}}], "notes": ["Adding this defect and undoing it lowered the cell by 1.47 eV in r²SCAN, so the search began again from the lower cell, in which the chosen O may have moved, and all values are counted from that."], "note_on_the_runs": "A run of rough relaxations has up to four, with the time of all and the steps of the longest.", "run_times": ["rough r²SCAN relaxations of a search, in our DFT code, 61 runs (168 to 169 atoms): 62 to 1,999 s each on 4 vCPUs (AMD EPYC, Intel Xeon).", "relaxations with a learned potential, and not DFT, 4 runs (169 atoms): 8 s each on one shared H100.", "r²SCAN relaxation and single point, in our DFT code, 8 runs (168 to 169 atoms): 191 to 573 s each on 8 vCPUs (AMD EPYC, Intel Xeon).", "single points in HSE06, DD-PBE0, HISS, with the search for lower states, in our DFT code, 3 runs (168 to 169 atoms): 43 to 69 s each on one H100.", "HSE06 relaxation and single point, in our DFT code, 3 runs (168 to 169 atoms): 23 to 25 s each on one H100.", "r²SCAN force constants by finite differences, in our DFT code, 4 runs (168 to 169 atoms): 224 to 863 s each on 8 vCPUs (AMD EPYC, Intel Xeon).", "the molecule F₂ in each method, with its modes, in our DFT code (2 atoms): 166 s on 8 vCPUs (AMD EPYC).", "rough r²SCAN relaxations of a search, in our DFT code (168 atoms): 49 s on 8 vCPUs (AMD EPYC).", "single points in r²SCAN, HSE06, DD-PBE0, HISS, with the search for lower states, in our DFT code (168 atoms): 130 s on one H100.", "single points in HSE06, with the search for lower states, in our DFT code (168 atoms): 44 s on one H100."]}